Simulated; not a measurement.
{"series": "Responses to fields and strains: AlN with 4 X on cation sites, in a cell of 48 formula units, as a film at +1% strain", "what_changes": "the element X", "about": "These values are gathered from the members' own records, and the series may have further members that aren't given here. A pair of members is compared in the methods that have both. The methods disagree on it if two put it in opposite orders, each by more than any stated margin, and it's otherwise too close to tell if one is within that margin. Signs are counted likewise. A percentage is null where the mean size is within the margin. Agreement between methods doesn't show that they're right.", "quantities": [{"quantity": "the wurtzite phase's static permittivity along c", "methods_and_checks": ["DFT, for one domain at 0 K, from structures that the learned potential PET-MAD proposed. Each functional has its own relaxations. Against measurements, the static permittivity of stress-free cells in r²SCAN+rVV10 had errors of −35 to +15% (9 values) in AlN and its alloys."], "members": [{"member": "Sc", "r²SCAN+rVV10": 10.29, "r²SCAN": 10.31, "PBEsol": 11.04, "LDA": 10.77}, {"member": "B", "r²SCAN+rVV10": 9.76, "r²SCAN": 9.78, "PBEsol": 10.38, "LDA": 10.08}, {"member": "Y", "r²SCAN+rVV10": 10.51, "r²SCAN": 10.53, "PBEsol": 11.28, "LDA": 10.99}, {"member": "Gd", "r²SCAN+rVV10": 10.55, "r²SCAN": 10.58, "PBEsol": 11.3, "LDA": 11.02}, {"member": "La", "r²SCAN+rVV10": 11.54, "r²SCAN": 11.56, "PBEsol": 12.37, "LDA": 12.09}, {"member": "Lu", "r²SCAN+rVV10": 10.21, "r²SCAN": 10.23, "PBEsol": 10.94, "LDA": 10.66}, {"member": "In", "r²SCAN+rVV10": 9.66, "r²SCAN": 9.68, "PBEsol": 10.35, "LDA": 10.05}], "agreement": {"margin": 0.05, "all methods": {"on_each_member's_sign": {"agree": 7, "disagree": 0}, "on_each_pair's_order": {"agree": 19, "disagree": 0, "too_close_to_tell": 2}}, "r²SCAN against r²SCAN+rVV10": {"on_each_member's_sign": {"agree": 7, "disagree": 0}, "on_each_pair's_order": {"agree": 20, "disagree": 0, "too_close_to_tell": 1}, "mean_difference": 0.0214, "mean_absolute_difference_as_percent_of_the_mean_size": 0.2, "mean_absolute_difference_in_changes_between_members_as_percent_of_their_mean_size": 0.4}, "PBEsol against r²SCAN+rVV10": {"on_each_member's_sign": {"agree": 7, "disagree": 0}, "on_each_pair's_order": {"agree": 19, "disagree": 0, "too_close_to_tell": 2}, "mean_difference": 0.734, "mean_absolute_difference_as_percent_of_the_mean_size": 7.1, "mean_absolute_difference_in_changes_between_members_as_percent_of_their_mean_size": 10.8}, "LDA against r²SCAN+rVV10": {"on_each_member's_sign": {"agree": 7, "disagree": 0}, "on_each_pair's_order": {"agree": 19, "disagree": 0, "too_close_to_tell": 2}, "mean_difference": 0.449, "mean_absolute_difference_as_percent_of_the_mean_size": 4.3, "mean_absolute_difference_in_changes_between_members_as_percent_of_their_mean_size": 12.0}}}, {"quantity": "the wurtzite phase's e33, in C/m²", "methods_and_checks": ["DFT, for one domain at 0 K, from structures that the learned potential PET-MAD proposed. Each functional has its own relaxations. Against measurements, the constants e of stress-free cells in r²SCAN+rVV10 had errors of −13 to +24% (14 values) in AlN and its alloys."], "members": [{"member": "Sc", "r²SCAN+rVV10": 1.99, "r²SCAN": 1.92, "PBEsol": 2.08, "LDA": 2.16}, {"member": "B", "r²SCAN+rVV10": 1.63, "r²SCAN": 1.57, "PBEsol": 1.75, "LDA": 1.81}, {"member": "Y", "r²SCAN+rVV10": 1.9, "r²SCAN": 1.85, "PBEsol": 2.02, "LDA": 2.08}, {"member": "Gd", "r²SCAN+rVV10": 1.81, "r²SCAN": 1.76, "PBEsol": 1.93, "LDA": 2.0}, {"member": "La", "r²SCAN+rVV10": 1.7, "r²SCAN": 1.65, "PBEsol": 1.82, "LDA": 1.89}, {"member": "Lu", "r²SCAN+rVV10": 1.92, "r²SCAN": 1.87, "PBEsol": 2.02, "LDA": 2.09}, {"member": "In", "r²SCAN+rVV10": 1.63, "r²SCAN": 1.57, "PBEsol": 1.68, "LDA": 1.74}], "agreement": {"margin": 0.015, "all methods": {"on_each_member's_sign": {"agree": 7, "disagree": 0}, "on_each_pair's_order": {"agree": 19, "disagree": 0, "too_close_to_tell": 2}}, "r²SCAN against r²SCAN+rVV10": {"on_each_member's_sign": {"agree": 7, "disagree": 0}, "on_each_pair's_order": {"agree": 20, "disagree": 0, "too_close_to_tell": 1}, "mean_difference": -0.0557, "mean_absolute_difference_as_percent_of_the_mean_size": 3.1, "mean_absolute_difference_in_changes_between_members_as_percent_of_their_mean_size": 4.8}, "PBEsol against r²SCAN+rVV10": {"on_each_member's_sign": {"agree": 7, "disagree": 0}, "on_each_pair's_order": {"agree": 19, "disagree": 0, "too_close_to_tell": 2}, "mean_difference": 0.103, "mean_absolute_difference_as_percent_of_the_mean_size": 5.7, "mean_absolute_difference_in_changes_between_members_as_percent_of_their_mean_size": 15.6}, "LDA against r²SCAN+rVV10": {"on_each_member's_sign": {"agree": 7, "disagree": 0}, "on_each_pair's_order": {"agree": 19, "disagree": 0, "too_close_to_tell": 2}, "mean_difference": 0.17, "mean_absolute_difference_as_percent_of_the_mean_size": 9.5, "mean_absolute_difference_in_changes_between_members_as_percent_of_their_mean_size": 15.6}}}, {"quantity": "the wurtzite phase's d33 with its plane clamped, in pm/V", "methods_and_checks": ["DFT, for one domain at 0 K, from structures that the learned potential PET-MAD proposed. Each functional has its own relaxations. Against measurements, the constants d of stress-free cells in r²SCAN+rVV10 had errors of −22 to +28% (9 values) in AlN and its alloys."], "members": [{"member": "Sc", "r²SCAN+rVV10": 6.57, "r²SCAN": 6.34, "PBEsol": 7.58, "LDA": 7.58}, {"member": "B", "r²SCAN+rVV10": 4.42, "r²SCAN": 4.28, "PBEsol": 5.15, "LDA": 5.11}, {"member": "Y", "r²SCAN+rVV10": 6.21, "r²SCAN": 6.03, "PBEsol": 7.24, "LDA": 7.15}, {"member": "Gd", "r²SCAN+rVV10": 5.81, "r²SCAN": 5.64, "PBEsol": 6.78, "LDA": 6.7}, {"member": "La", "r²SCAN+rVV10": 5.38, "r²SCAN": 5.22, "PBEsol": 6.31, "LDA": 6.25}, {"member": "Lu", "r²SCAN+rVV10": 6.3, "r²SCAN": 6.12, "PBEsol": 7.27, "LDA": 7.22}, {"member": "In", "r²SCAN+rVV10": 4.72, "r²SCAN": 4.57, "PBEsol": 5.29, "LDA": 5.21}], "agreement": {"margin": 0.05, "all methods": {"on_each_member's_sign": {"agree": 7, "disagree": 0}, "on_each_pair's_order": {"agree": 20, "disagree": 0, "too_close_to_tell": 1}}, "r²SCAN against r²SCAN+rVV10": {"on_each_member's_sign": {"agree": 7, "disagree": 0}, "on_each_pair's_order": {"agree": 21, "disagree": 0}, "mean_difference": -0.173, "mean_absolute_difference_as_percent_of_the_mean_size": 3.1, "mean_absolute_difference_in_changes_between_members_as_percent_of_their_mean_size": 3.4}, "PBEsol against r²SCAN+rVV10": {"on_each_member's_sign": {"agree": 7, "disagree": 0}, "on_each_pair's_order": {"agree": 20, "disagree": 0, "too_close_to_tell": 1}, "mean_difference": 0.887, "mean_absolute_difference_as_percent_of_the_mean_size": 15.8, "mean_absolute_difference_in_changes_between_members_as_percent_of_their_mean_size": 19.0}, "LDA against r²SCAN+rVV10": {"on_each_member's_sign": {"agree": 7, "disagree": 0}, "on_each_pair's_order": {"agree": 21, "disagree": 0}, "mean_difference": 0.83, "mean_absolute_difference_as_percent_of_the_mean_size": 14.7, "mean_absolute_difference_in_changes_between_members_as_percent_of_their_mean_size": 20.2}}}, {"quantity": "the wurtzite phase's thickness coupling kt², in %", "methods_and_checks": ["DFT, for one domain at 0 K, from structures that the learned potential PET-MAD proposed. Each functional has its own relaxations. Against measurements, the coupling of stress-free cells in r²SCAN+rVV10 had errors of −4 to +94% (7 values) in AlN and its alloys."], "members": [{"member": "Sc", "r²SCAN+rVV10": 12.5, "r²SCAN": 11.8, "PBEsol": 13.9, "LDA": 14.7}, {"member": "B", "r²SCAN+rVV10": 7.7, "r²SCAN": 7.2, "PBEsol": 8.9, "LDA": 9.4}, {"member": "Y", "r²SCAN+rVV10": 11.3, "r²SCAN": 10.7, "PBEsol": 12.7, "LDA": 13.3}, {"member": "Gd", "r²SCAN+rVV10": 10.1, "r²SCAN": 9.6, "PBEsol": 11.6, "LDA": 12.1}, {"member": "La", "r²SCAN+rVV10": 8.2, "r²SCAN": 7.7, "PBEsol": 9.5, "LDA": 9.9}, {"member": "Lu", "r²SCAN+rVV10": 11.8, "r²SCAN": 11.2, "PBEsol": 13.2, "LDA": 13.8}, {"member": "In", "r²SCAN+rVV10": 8.2, "r²SCAN": 7.7, "PBEsol": 8.9, "LDA": 9.3}], "agreement": {"margin": 0.15, "all methods": {"on_each_member's_sign": {"agree": 7, "disagree": 0}, "on_each_pair's_order": {"agree": 19, "disagree": 0, "too_close_to_tell": 2}}, "r²SCAN against r²SCAN+rVV10": {"on_each_member's_sign": {"agree": 7, "disagree": 0}, "on_each_pair's_order": {"agree": 20, "disagree": 0, "too_close_to_tell": 1}, "mean_difference": -0.557, "mean_absolute_difference_as_percent_of_the_mean_size": 5.6, "mean_absolute_difference_in_changes_between_members_as_percent_of_their_mean_size": 3.6}, "PBEsol against r²SCAN+rVV10": {"on_each_member's_sign": {"agree": 7, "disagree": 0}, "on_each_pair's_order": {"agree": 19, "disagree": 0, "too_close_to_tell": 2}, "mean_difference": 1.27, "mean_absolute_difference_as_percent_of_the_mean_size": 12.8, "mean_absolute_difference_in_changes_between_members_as_percent_of_their_mean_size": 11.7}, "LDA against r²SCAN+rVV10": {"on_each_member's_sign": {"agree": 7, "disagree": 0}, "on_each_pair's_order": {"agree": 19, "disagree": 0, "too_close_to_tell": 2}, "mean_difference": 1.81, "mean_absolute_difference_as_percent_of_the_mean_size": 18.2, "mean_absolute_difference_in_changes_between_members_as_percent_of_their_mean_size": 17.0}}}, {"quantity": "the wurtzite phase's C33, in GPa", "methods_and_checks": ["DFT, for one domain at 0 K, from structures that the learned potential PET-MAD proposed. Each functional has its own relaxations. Against measurements, the stiffness of stress-free cells in r²SCAN+rVV10 had errors of −16 to +14% (19 values) in AlN and its alloys."], "members": [{"member": "Sc", "r²SCAN+rVV10": 302.0, "r²SCAN": 303.0, "PBEsol": 275.0, "LDA": 285.0}, {"member": "B", "r²SCAN+rVV10": 368.0, "r²SCAN": 367.0, "PBEsol": 339.0, "LDA": 355.0}, {"member": "Y", "r²SCAN+rVV10": 306.0, "r²SCAN": 306.0, "PBEsol": 278.0, "LDA": 291.0}, {"member": "Gd", "r²SCAN+rVV10": 312.0, "r²SCAN": 312.0, "PBEsol": 284.0, "LDA": 298.0}, {"member": "La", "r²SCAN+rVV10": 316.0, "r²SCAN": 315.0, "PBEsol": 289.0, "LDA": 302.0}, {"member": "Lu", "r²SCAN+rVV10": 305.0, "r²SCAN": 306.0, "PBEsol": 278.0, "LDA": 290.0}, {"member": "In", "r²SCAN+rVV10": 345.0, "r²SCAN": 344.0, "PBEsol": 319.0, "LDA": 334.0}], "agreement": {"margin": 1.5, "all methods": {"on_each_member's_sign": {"agree": 7, "disagree": 0}, "on_each_pair's_order": {"agree": 20, "disagree": 0, "too_close_to_tell": 1}}, "r²SCAN against r²SCAN+rVV10": {"on_each_member's_sign": {"agree": 7, "disagree": 0}, "on_each_pair's_order": {"agree": 20, "disagree": 0, "too_close_to_tell": 1}, "mean_difference": -0.143, "mean_absolute_difference_as_percent_of_the_mean_size": 0.2, "mean_absolute_difference_in_changes_between_members_as_percent_of_their_mean_size": 3.8}, "PBEsol against r²SCAN+rVV10": {"on_each_member's_sign": {"agree": 7, "disagree": 0}, "on_each_pair's_order": {"agree": 20, "disagree": 0, "too_close_to_tell": 1}, "mean_difference": -27.4, "mean_absolute_difference_as_percent_of_the_mean_size": 8.5, "mean_absolute_difference_in_changes_between_members_as_percent_of_their_mean_size": 4.2}, "LDA against r²SCAN+rVV10": {"on_each_member's_sign": {"agree": 7, "disagree": 0}, "on_each_pair's_order": {"agree": 20, "disagree": 0, "too_close_to_tell": 1}, "mean_difference": -14.1, "mean_absolute_difference_as_percent_of_the_mean_size": 4.4, "mean_absolute_difference_in_changes_between_members_as_percent_of_their_mean_size": 8.0}}}]}